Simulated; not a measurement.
{"formula": "C14H19NO2", "space_group": "P2_1", "property": "band gap", "method": {"name": "HSE06, without phonons or spin–orbit coupling, but for the values that name the coupling", "program": "dft", "known_error": "In our tests on crystals of molecules or rare-gas atoms, HSE06's gap was 2 to 4.6 eV narrower than our G₀W₀'s and 3.8 narrower than one measured band gap, though 0.3 above one edge of absorption."}, "notes": ["Coordinates of k are in the reciprocal axes of the conventional cell."], "structure": {"cell": {"a": 8.151, "b": 9.436, "c": 8.677, "beta": 110.59}, "sites": [["C", "2a", 0.023, 0, 0.4123], ["C", "2a", 0.0596, 0.5688, 0.4786], ["C", "2a", 0.1684, 0.6937, 0.2256], ["C", "2a", 0.2009, 0.2144, 0.1407], ["C", "2a", 0.2032, 0.6501, 0.5262], ["C", "2a", 0.2208, 0.0751, 0.0976], ["C", "2a", 0.249, 0.3244, 0.0588], ["C", "2a", 0.3018, 0.6883, 0.7029], ["C", "2a", 0.2834, 0.7063, 0.4059], ["C", "2a", 0.2886, 0.0467, 0.9749], ["C", "2a", 0.3164, 0.298, 0.9352], ["C", "2a", 0.3373, 0.1578, 0.8932], ["C", "2a", 0.4444, 0.2073, 0.6637], ["C", "2a", 0.4638, 0.6338, 0.4393], ["H", "2a", 0.0136, 0.8846, 0.4201], ["H", "2a", -0.0033, 0.5459, 0.3483], ["H", "2a", 0.0389, 0.5293, 0.7169], ["H", "2a", 0.0449, 0.7498, 0.2009], ["H", "2a", 0.1631, 0.025, 0.4513], ["H", "2a", 0.1491, 0.2374, 0.2374], ["H", "2a", 0.1367, 0.5837, 0.1896], ["H", "2a", 0.1844, -0.0123, 0.16], ["H", "2a", 0.2168, 0.6938, 0.7757], ["H", "2a", 0.2353, 0.4331, 0.0922], ["H", "2a", 0.2335, 0.7384, 0.1458], ["H", "2a", 0.367, 0.7906, 0.7104], ["H", "2a", 0.3143, 0.8184, 0.4351], ["H", "2a", 0.3055, 0.9379, 0.9422], ["H", "2a", 0.3518, 0.3839, 0.871], ["H", "2a", 0.4052, 0.6112, 0.7624], ["H", "2a", 0.4272, 0.435, 0.4906], ["H", "2a", 0.4419, 0.0195, 0.7657], ["H", "2a", 0.4542, 0.1517, 0.4314], ["O", "2a", 0.4104, 0.3351, 0.6476], ["O", "2a", 0.4481, 0.4882, 0.4013], ["N", "2a", 0.4099, 0.1224, 0.774]], "relaxed_in": "r²SCAN+rVV10", "starting_structure": "a measured one from the Crystallography Open Database"}, "values": {"band_gap_eV": 4.5, "gap_type": "indirect, but nearly direct", "valence_top_at": "zone-boundary point k = (0.5, 0, 0)", "conduction_bottom_at": "zone-boundary point k = (0.5, 0.5, −0.5)", "least_direct_gap_eV": 4.53, "least_direct_gap_at": "zone-boundary point k = (0.5, 0, −0.5)", "band_gap_with_spin_orbit_eV": 4.5}, "ground_state": {"method": "r²SCAN+rVV10", "program": "dft", "energy_above_hull_meV_per_atom": 137, "band_gap_eV": 3.62, "magnetic_order": "none"}, "notes_on_the_results": {"notes": ["Spin–orbit coupling doesn't change the gap in r²SCAN on this structure, and so is taken not to change HSE06's.", "The remaining notes are on the crystal's structure and ground state.", "Its volume ends 6% smaller than in the measured structure from which it began. The calculation leaves out thermal and zero-point expansion."]}, "run_times": {"this_property": ["HSE06 single point with band energies (72 atoms, 8 k-points, bands at 4 k-points): 73 s on 16 vCPUs (Intel Xeon).", "r²SCAN single point, 2 runs (72 atoms): 16 s (16 k-points) and 23 s (72 k-points) on 16 vCPUs.", "r²SCAN single point with band energies, 2 runs (72 atoms, 16 k-points): 22 s (bands at 46 k-points) and 36 s (bands at 70 k-points) on 16 vCPUs (AMD EPYC).", "r²SCAN+SOC single point with band energies (72 atoms, 16 k-points, with a search for the band edges over many further k-points): 6.4 min on 16 vCPUs (Intel Xeon).", "Together these used 2.5 vCPU-hours.", "Of these, the runs added for a study of the band edges with spin–orbit coupling (methods run: r²SCAN, r²SCAN+SOC) used 2.1 vCPU-hours.", "A calculation may also rest on runs that weren't added for it."]}}